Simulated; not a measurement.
{"formula": "NaTaN2", "space_group": "R-3m", "property": "Seebeck coefficient against doping and temperature", "of": {"carriers": "holes"}, "method": {"name": "Boltzmann equation at a constant relaxation time, on HSE06's bands with spin–orbit coupling, as our own script fitted them to its levels and r²SCAN's", "program": "The DFT code and BoltzTraP2 26.3.1", "known_error": "In our only tests with gaps over 1 eV in r²SCAN, on three oxides and TiCoSb, whose gaps reach 2.2 eV, it fell short of all 14 measured coefficients, typically by a third."}, "notes": ["BoltzTraP2 interpolated the bands from 308 k-points that symmetry leaves distinct, and misses further points near the edges by about 1 meV.", "Each mass is that of one parabolic band with as many holes and the same conductivity or Seebeck coefficient.", "While one sign of carrier conducts, the coefficient depends on how the relaxation time changes with energy, and not on its length. The second set of values has scattering in proportion to the density of states, which in doped crystals missed measurements by more, nearly always falling short, and sometimes had the wrong sign.", "Doping only moves the Fermi level in the static crystal's bands, which is crude at 10²¹ per cm³. Phonon drag and polarons are left out, and whether the crystal can be so doped or so heated isn't calculated.", "The remaining notes are on the crystal's structure and ground state.", "The gap in r²SCAN is typically 20 to 30% too narrow, by our tests."], "caution": "Some of these results are doubtful; see the notes after them.", "values": {"net_doping_per_cm3": [1e+18, 1e+19, 1e+20, 1e+21], "seebeck_coefficient_microvolt_per_K": {"300 K": [479, 284, 112, 59], "600 K": [580, 383, 200, 107], "900 K": [665, 468, 281, 148]}, "seebeck_coefficient_with_scattering_by_density_of_states_microvolt_per_K": {"300 K": [418, 228, 81, -29], "600 K": [513, 317, 132, -6], "900 K": [571, 373, 181, 25]}, "seebeck_coefficient_by_axis_microvolt_per_K": {"a": {"300 K": [479, 285, 112, 53], "600 K": [578, 382, 198, 99], "900 K": [659, 462, 274, 140]}, "c": {"300 K": [428, 232, 67, 222], "600 K": [742, 553, 432, 255], "900 K": [885, 688, 491, 262]}}, "conductivity_over_relaxation_time_1e18_per_ohm_m_s": {"300 K": [0.071, 0.7, 6.5, 47], "600 K": [0.062, 0.62, 5.9, 43], "900 K": [0.052, 0.52, 5.0, 39]}, "conductivity_over_relaxation_time_by_axis_1e18_per_ohm_m_s": {"a": {"300 K": [0.11, 1.0, 9.7, 69], "600 K": [0.092, 0.92, 8.7, 62], "900 K": [0.076, 0.76, 7.3, 54]}, "c": {"300 K": [0.0019, 0.017, 0.098, 4.8], "600 K": [0.0018, 0.018, 0.19, 7.1], "900 K": [0.0041, 0.042, 0.46, 8.3]}}, "fermi_level_below_the_valence_band_top_eV": {"300 K": [-0.08, -0.01, 0.08, 0.3], "600 K": [-0.22, -0.1, 0.04, 0.26], "900 K": [-0.39, -0.21, -0.02, 0.22]}, "conductivity_mass_in_electron_masses": {"300 K": [0.4, 0.4, 0.43, 0.59], "600 K": [0.45, 0.46, 0.48, 0.65], "900 K": [0.54, 0.54, 0.56, 0.72]}, "seebeck_mass_in_electron_masses": {"300 K": [0.89, 0.9, 0.89, 2.0], "600 K": [0.98, 0.98, 1.0, 2.0], "900 K": [1.3, 1.3, 1.3, 2.0]}, "highest_power_factor_over_relaxation_time_1e10_W_per_m_K2_s": {"300 K": 16, "600 K": 50, "900 K": 86}, "doping_at_that_power_factor_per_cm3": {"300 K": 1e+21, "600 K": 1e+21, "900 K": 1e+21}, "seebeck_coefficient_at_that_power_factor_microvolt_per_K": {"300 K": 59, "600 K": 107, "900 K": 148}, "with_a_coefficient_of_at_least_100_microvolt_per_K": {"highest_power_factor_over_relaxation_time_1e10_W_per_m_K2_s": {"300 K": 8.6}, "doping_at_that_power_factor_per_cm3": {"300 K": 6e+19}, "seebeck_coefficient_at_that_power_factor_microvolt_per_K": {"300 K": 148}}, "gap_of_these_bands_eV": 2.18}, "structure": {"cell": {"a": 3.121, "c": 16.905}, "sites": [["Na", "3a", 0, 0, 0], ["Ta", "3b", 0, 0, 0.5], ["N", "6c", 0, 0, 0.231]], "relaxed_in": "r²SCAN", "starting_structure": "a calculated one from the Materials Project"}, "ground_state": {"method": "r²SCAN", "program": "dft", "energy_above_hull_meV_per_atom": 0, "magnetic_order": "none"}, "notes_on_the_results": {"notes": ["The bands are r²SCAN's, corrected by a fit to HSE06's own levels at 64 k-points. Near the edges the fit misses a point that is left out of it by about 1 meV, on average.", "The bands have a gap of 2.18 eV, against a gap of 1.58 eV in r²SCAN with spin–orbit coupling.", "Within 0.3 eV of their top, the valence bands have maxima at Γ (one valley), at Γ (one valley, 0.17 eV lower) and at a point near k = (0.13, 0.12, 0.01) (6 valleys, 0.29 eV lower). Here k is in the reciprocal axes of the conventional cell. Valleys with a barrier of under 15 meV between them count as one.", "The values without an axis are for grains of all orientations side by side. It can conduct under 5% as well along c as it does at best, so the coefficient there is of little use.", "The highest power factor is sought among the dopings of 10¹⁷ to 10²¹ per cm³ that give the coefficient the carriers' own sign, and leave the Fermi level within 0.5 eV of the gap. At 300, 600 and 900 K it is still rising at one of those limits. At 300 K its coefficient is under 100 μV/K in size, so the carriers' own conduction of heat would leave a poor thermoelectric.", "The remaining notes are on the crystal's structure and ground state.", "Learned potentials relaxed some other structures of this formula and put them higher, and DFT didn't calculate them, so one may still be lower."]}, "run_times": {"this_property": ["r²SCAN+SOC single point with band energies, 4 runs (4 atoms, 256 k-points): from 5 s (bands at 75 k-points) to 7 s (bands at 98 k-points) on 4 vCPUs (Intel Xeon), summing to 23 s.", "r²SCAN+SOC single point with band energies (4 atoms, 256 k-points, bands at 175 k-points): 20 s on 16 vCPUs (Intel Xeon).", "Gaussian-process model of a hybrid's correction to the bands, 3 runs: 1 to 2 s each on 4 vCPUs (AMD EPYC), summing to 4 s.", "HSE06+SOC single point with band energies, 2 runs (4 atoms, 108 k-points, light settings): 12 s (bands at 20 k-points) and 45 s (bands at 28 k-points) on 16 vCPUs (Intel Xeon).", "BoltzTraP2, band interpolation and Boltzmann transport (4 atoms, 5 bands, 308 irreducible k-points): 14 s on 4 vCPUs (AMD EPYC).", "BoltzTraP2, band interpolation and search for valleys (4 atoms, 5 bands, 308 irreducible k-points): 10 s on 4 vCPUs (AMD EPYC).", "Together these used 24 vCPU-minutes."]}}